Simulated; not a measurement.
{"step": "Ge–H → H in one of that atom's back bonds, in a cell of charge −1", "site": "a dangling bond on Ge, backed by two Si and one Ge", "place": "0.5 Å into the Si₀.₅Ge₀.₅ from interface 2, relaxed Si₀.₅Ge₀.₅(001) under SiO₂", "stack": "SiO₂ on relaxed Si₀.₅Ge₀.₅(001)", "series": ["H that leaves one passivated site, to end in a back bond (at H112, a dangling bond on Ge, backed by two Si and one Ge) in a stack of SiO₂ on relaxed Si₀.₅Ge₀.₅(001), by the charge"], "model": "The clean cell has 212 atoms and is 11.1 × 11.1 Å in the plane. It repeats 18 Å of Si₀.₅Ge₀.₅ and 12 Å of amorphous SiO₂, with no vacuum. In the plane the Si₀.₅Ge₀.₅ has r²SCAN's lattice constant (a = 5.550 Å). The alloy is ordered, but its atoms that bond to the film's anions are all Si, and those that bear H are Ge. Its band edges are those of a 16-atom cell, which in r²SCAN lay within 0.06 eV (about 10% of the gap) of the mean of six random 64-atom ones. The film is one small, fully bonded network of about 2.2 g/cm³, which stands in for the glass. The channel's atoms with one, two and three bonds to O number 5, 2 and 1 at interface 1, and 4, 3 and 2 at interface 2. The cell is one of 48 networks that were annealed by switching bonds under a model of springs, with four H atoms on chosen sorts of site. The learned potential PET-MAD relaxed the lowest, and r²SCAN chose among eight for a low energy, a clean gap, a small field in the channel and a usual density. The cell was aged until 47 anneals and pushes with PET-MAD proposed nothing that r²SCAN put 0.01 eV lower. r²SCAN then relaxed its atoms and its period. A real interface has many local structures, and this is only one.", "method": "Plane-wave PAW DFT in our DFT code, with waves that fade out about a cutoff of 510 eV and end at 561, the one k-point (¼, ¼, ¼) and 0.01 eV of Gaussian smearing. A model of springs sketched routes for this step, with its possible partners and the sides from which they meet. A learned potential followed those, and proposed 3 routes. The meta-GGA r²SCAN took a single point at each one's top, and relaxed the ends of each, with all atoms free in a fixed lattice. It ran a climbing-image nudged elastic band of five inner images on 2 of them, and the one with about the lowest top is given, with a preference for the named bonds and for low ends. The values in the screened hybrid HSE06 and the double range-separated hybrid HISS are single points on r²SCAN's structures. A charge's periodic images are removed by this study's own solution of Komsa and Pasquarello's model for layered dielectrics. A band edge is the bulk's in the same functional, lined up by the potential in its layer. Every functional's start, top and end were solved with a search for lower electronic states. This is one step at one site of one model, and another mechanism can be lower. The energies have no vibrations, tunnelling or temperature.", "known_errors": "Against 10 measured activation energies of H₂'s reaction with dangling bonds and of the H's loss, with zero-point terms, HSE06 was 0.35 eV off on average (16% of their size). That missed our marks, but beat predicting no change between like cases. The others' mean misses were: HISS 0.36 eV (17%), r²SCAN 0.39 eV (18%). At the Si and Ge of a channel, its barriers counted from H₂ in the gas were on average 0.33 eV too low (21%), and its energies to free an H atom 0.48 eV too high (18%). Some of the measured barriers count from H₂ dissolved in the oxide, which could move that first error by 0.1 eV (6%) either way. Those are all in Si, SiGe, SiC or SiO₂, and no other material's, passivant's or step's energy was checked. This stack's HSE06 barrier for electrons from Si₀.₅Ge₀.₅ into amorphous SiO₂, as a mean over its interfaces, is 0.82 eV (27%) under one laboratory's measurement. In 162 cases drawn at random, a wider search from another seed found a top over 0.1 eV lower in r²SCAN for 11, by up to 1.05 eV (65% of its barrier). In 124 cases, VASP's r²SCAN barrier on the same structures differed by 0.01 eV on average (0.9%).", "notes": ["The hybrids' values are single points on r²SCAN's path.", "In r²SCAN another route's end, with the products placed otherwise, lies 0.37 eV under this one's, so the barrier from there is that much higher.", "In HSE06, HISS and r²SCAN the start has an electron in the stack's own bands, or on atoms further from the site. Its energy then may depend on this thin cell, so no barrier or reaction energy uses it.", "In HSE06, HISS and r²SCAN the top has an electron in the stack's own bands, or on atoms further from the site. Its energy then may depend on this thin cell, so no barrier or reaction energy uses it."], "conventions": "The reaction energy is the end's less the start's. Each is this route's own local minimum, with the reactants or the products side by side, and their lowest form can lie well under it. Atoms keep their numbers in the clean stack, but for added ones and the site's own H, which follow those, and z runs across the layers. Each near atom is given in one periodic image, so a bond may cross the cell's edge. An IAO charge is an atom's charge in our DFT code's intrinsic atomic orbitals. This thin cell's gap is wider than the bulk's, so it can hold a carrier on atoms that it would leave in a thick layer.", "bonds_in_r²SCAN": {"broken": ["Ge5–Ge13"], "formed": ["Ge13–H213"]}, "eV over the neutral passivated site alone and an electron at the conduction edge of Si₀.₅Ge₀.₅": {"end": {"HSE06": 1.6, "HISS": 1.77, "r²SCAN": 1.55}}, "paths": {"r²SCAN": {"distance_along_it_angstrom": [0.0, 0.47, 0.95, 1.46, 1.94, 2.36, 2.68], "uncorrected_energy_eV": [0.0, 0.07, 0.37, 1.06, 1.39, 1.31, 1.28], "lengths_angstrom": {"Ge5–Ge13": [2.47, 2.46, 2.46, 2.69, 3.01, 3.23, 3.35], "Ge13–H213": [3.4, 3.19, 2.79, 2.36, 2.02, 1.79, 1.72]}}}, "hydrogen's_vibrations_in_r²SCAN": {"moving_atoms_with_all_others_held": ["H213"], "harmonic_modes_per_cm": {"start": [548, 638, 2128], "top": ["273i", 585, 1830], "end": [547, 663, 1346]}, "zero_point_energy_to_add_eV": {"barrier": {"H": -0.056, "D": -0.039}, "reverse_barrier": {"H": -0.009, "D": -0.006}, "reaction_energy": {"H": -0.047, "D": -0.033}}}, "electrons_in_HSE06": {"gap of Si₀.₅Ge₀.₅, eV": 0.93, "start": {"iao_charges": {"H213": -0.02, "Ge5": -0.06, "Ge13": -0.09}, "hirshfeld_spins": {"Si49": 0.02, "Si53": 0.02, "Si58": 0.02, "Si34": 0.02}}, "top": {"iao_charges": {"H213": -0.02, "Ge5": -0.14, "Ge13": -0.03}, "hirshfeld_spins": {"Ge5": 0.02, "Ge13": 0.02, "Si42": 0.02, "Si34": 0.02}}, "end": {"iao_charges": {"H213": -0.07, "Ge5": -0.16, "Ge13": 0.0}, "hirshfeld_spins": {"Ge5": 0.13, "Ge13": 0.1, "Si2": 0.04, "Si21": 0.03}, "localised orbitals over the valence edge of Si₀.₅Ge₀.₅": [{"eV": -0.42, "spin": "down", "filling": 1.0, "largest_shares": {"Ge5": 0.3, "Si14": 0.08, "Si4": 0.07, "Si23": 0.05}}, {"eV": 1.12, "spin": "up", "filling": 1.0, "largest_shares": {"Ge5": 0.09, "Ge13": 0.08, "H213": 0.05, "Si2": 0.04}}]}}, "ends_in_r²SCAN": {"start": [{"atom": "H213", "bonds_angstrom": {"Ge5": 1.523}}, {"atom": "Ge5", "bonds_angstrom": {"H213": 1.523, "Si14": 2.418, "Si4": 2.421, "Ge13": 2.472}, "bond_angles_degrees": [102.2, 107.1, 110.0, 111.2, 111.9, 114.5]}, {"atom": "Ge13", "bonds_angstrom": {"Si2": 2.401, "Si21": 2.43, "Ge18": 2.438, "Ge5": 2.472}, "bond_angles_degrees": [99.1, 100.0, 103.7, 115.1, 118.2, 121.3]}], "end": [{"atom": "H213", "bonds_angstrom": {"Ge5": 1.711, "Ge13": 1.724}, "bond_angles_degrees": [154.1]}, {"atom": "Ge5", "bonds_angstrom": {"H213": 1.711, "Si4": 2.462, "Si14": 2.468}, "bond_angles_degrees": [93.5, 99.2, 102.7]}, {"atom": "Ge13", "bonds_angstrom": {"H213": 1.724, "Si2": 2.375, "Si21": 2.392, "Ge18": 2.424}, "bond_angles_degrees": [93.4, 103.6, 108.5, 111.8, 116.6, 122.8]}]}, "near_atoms_in_r²SCAN_angstrom": {"start": {"H213": [0.85, -0.83, -0.94], "Ge5": [0.13, -1.33, 0.31], "Ge13": [-0.88, 0.44, 1.7], "O157": [2.02, 1.32, -0.48], "O161": [0.14, 1.59, -2.37], "Si2": [-1.81, 2.29, 0.48], "O168": [-2.15, 1.85, -1.09], "Si126": [1.41, 2.28, -1.65], "Si4": [-1.51, -2.95, -0.43], "Si14": [1.72, -2.33, 1.83], "Si6": [3.01, 1.95, 0.68], "Si21": [0.43, 1.67, 3.33], "Si7": [0.11, 3.81, 0.52], "O110": [-2.98, -2.63, 0.21], "Ge18": [-2.39, -0.91, 3.07], "O191": [-1.55, -3.08, -2.08], "Si16": [1.69, 3.16, 2.1], "O111": [-1.14, -4.41, 0.18], "Si8": [3.42, -3.31, 0.59], "O207": [2.76, -3.89, -0.8], "Si23": [0.47, -3.86, 3.08], "Ge31": [-1.0, 3.18, 4.51], "Si26": [-3.72, 0.5, 4.48]}, "top, those over 0.1 Å from the start": {"H213": [0.0, 0.0, 0.0], "Ge5": [0.42, -1.51, -0.11]}, "end, those over 0.1 Å from the start": {"H213": [-0.19, -0.15, 0.5], "Ge5": [0.54, -1.48, -0.3], "Ge13": [-0.96, 0.62, 1.84], "Si14": [1.67, -2.29, 1.74], "Si21": [0.46, 1.75, 3.39], "O110": [-2.89, -2.56, 0.19]}}, "other_routes_in_r²SCAN": ["Its top lies 0.04 eV over the given one's."], "run_times": ["r²SCAN relaxation in our DFT code (212 atoms): 49 s on 16 vCPUs (AMD EPYC).", "r²SCAN single point with a search for lower states in our DFT code, 4 runs (212 atoms): 142 to 185 s each on 16 vCPUs (AMD EPYC).", "sketches of the reaction's routes from a model of springs: 5 s on 2 vCPUs (AMD EPYC).", "searches for saddles and their ends with a learned potential, and not DFT (212 atoms): 11 s on one shared H100.", "r²SCAN single point in our DFT code, 3 runs (212 atoms): 88 to 170 s each on 16 vCPUs (AMD EPYC, AMD EPYC 9755, Intel Xeon 6975P-C).", "r²SCAN relaxation of a reaction's end in our DFT code, 6 runs (212 atoms): 113 to 263 s each on 16 vCPUs (AMD EPYC, Intel Xeon).", "r²SCAN elastic band in our DFT code, 2 runs (212 atoms): 679 to 1,911 s each on 32 vCPUs (AMD EPYC, Intel Xeon).", "HSE06 single point with a search for lower states in our DFT code (212 atoms): 681 s on 32 vCPUs (AMD EPYC).", "HSE06 single point with a search for lower states in our DFT code, 3 runs (212 atoms): 34 to 43 s each on one H100.", "HISS single point with a search for lower states in our DFT code, 4 runs (212 atoms): 47 to 53 s each on one H100.", "r²SCAN displacements of hydrogen in our DFT code, 3 runs (212 atoms): 311 to 1,571 s each on 16 vCPUs (AMD EPYC, Intel Xeon)."]}